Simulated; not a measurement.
{"material": "amorphous SiO₂/largely crystalline HfO₂ with an oxide layer of 50% Ba and 50% Rb", "family": "dipole layers between amorphous silica and largely crystalline hafnia", "design": {"dopant": "Ba", "codopant": "Rb", "share": 50}, "added_cations_1e14_per_cm2": {"Ba": 3.63, "Rb": 3.63}, "method": "Learned potentials made this structure. NEP89 quenched the two films, and PET-MAD relaxed them, and then, with every mass set to 25 u, melted the middle of the stack at 5000 K, held it at 3200 K for 4.5 ps, cooled it to 1400 K in 9 ps and then to 100 K, and relaxed it. r²SCAN at 500 eV (PAW, Γ point, dipole correction) then relaxed it for up to 12 steps, towards 0.12 eV/Å. Atoms tagged 0 stayed where the potentials put them, and those tagged 2 moved as one body. The undoped stacks' and crystalline oxides' values were calculated beforehand in the DFT code, with the same PAW files. A threshold shift is the vacuum step of a blank, which is the same stack with a layer of HfO₂, less this stack's.", "check_against_measurements": "This method missed its check: for six elements, differences between mean shifts were 0.32 V off, where 0.25 was allowed and predicting no change gives 0.44. That supports a large change's direction, and not its size. The other quantities are unchecked. No measured shift was compared for Ba. No measured shift was compared for Rb.", "limits": "There is no silicon channel, gate metal or fixed charge, and the layer was put at the interface by hand. The potentials have no explicit long-range electrostatics. PET-MAD's energies favour large dipoles more than r²SCAN's do, so it probably exaggerates differences between layers. The slab's free faces can set its gap. The melt's height is fixed by an assumed volume for each oxide, which the added thickness mostly repeats.", "note": "This is one small glass. Its step scatters from glass to glass by 0.6 to 1.2 V, depending on the layer, so only the mean of many is a prediction. A state's shares are as the DFT code divides it among the atoms, and another division would give other shares.", "zero_of_the_shifts": "The blank only adds HfO₂ to HfO₂, which should shift nothing, yet its vacuum step lies 0.26 ± 0.05 V from that of the stack with no layer, for an unknown cause. So the zero of these shifts is unsure by about that much, and those from the blank were mostly more negative than the measured ones.", "threshold_shift_of_all_cells_V": {"mean": -1.64, "standard_error": 0.106, "cells": 126, "mean_from_the_stack_with_no_layer": -1.378}, "r2SCAN": {"vacuum_step_hafnia_less_silica_eV": -0.046, "slab_gap_eV": 3.701, "highest_filled_state_shares": {"Si": 0.0, "O": 0.94, "Hf": 0.05, "Rb": 0.0, "Ba": 0.0}, "lowest_empty_state_shares": {"Si": 0.14, "O": 0.61, "Hf": 0.01, "Rb": 0.18, "Ba": 0.05}, "threshold_shift_V": -1.559, "largest_force_left_eV_per_angstrom": 0.355, "dopants": {"Ba": {"effective_coordination_number": 5.38, "oxygen_bond_angstrom": 2.699, "share_of_its_oxygens_on_Si": 0.6, "share_of_its_oxygens_on_Hf": 0.55}, "Rb": {"effective_coordination_number": 4.51, "oxygen_bond_angstrom": 2.878, "share_of_its_oxygens_on_Si": 0.63, "share_of_its_oxygens_on_Hf": 0.42}}, "Si_O_Si_bridges": 44, "oxygens_on_one_Si": 8, "O_O_bonds": 0}, "structure_from_the_learned_potentials": {"cell_angstrom": [10.5, 10.5, 30.0], "elements": "Si Si O O Si O O Si O Si Si Si O O O O Si Si O O O O Si O O O O O Si O Si O O O O O Si O Si O Si O O O O O O O O O Si O Si Si Si Si O Si O O O O O Si Si O O O O O O Si O Hf O Hf O O O O O O O O O Hf O Hf Hf O O O O O O Hf Hf O Hf Hf O O O O O O Hf Hf O Hf Hf Hf O O Hf O Hf O O Hf O Hf O O Hf Hf O Hf O O O O O O Hf O O O O Hf O Hf O O Rb O O Ba Ba Rb O O Ba Rb O O Rb Ba", "tags": "01100001000110100010110101011010010101101011100000010111000111101101010122212111112121121221121211112112222111212221222222221211222111221122111111111111111111", "positions_angstrom": [[4.136, 7.156, 6.542], [7.832, 10.07, 12.936], [7.522, 7.365, 11.143], [8.192, 3.64, 8.86], [0.783, 10.255, 6.194], [3.46, 0.611, 9.226], [5.888, 6.121, 8.761], [4.055, 6.42, 11.914], [10.328, 5.417, 8.139], [1.398, 2.364, 6.688], [1.23, 7.497, 6.113], [6.939, 7.132, 12.648], [8.814, 9.557, 11.656], [1.045, 3.868, 6.264], [2.801, 2.858, 10.376], [9.166, 0.664, 9.059], [3.33, 0.616, 7.619], [4.938, 7.411, 9.158], [5.434, 6.637, 12.726], [4.761, 0.127, 7.08], [6.239, 3.388, 13.197], [7.768, 5.882, 13.287], [5.347, 4.935, 7.739], [3.097, 0.856, 12.019], [4.253, 4.158, 8.648], [6.821, 0.806, 12.314], [7.31, 9.97, 7.295], [0.748, 4.839, 12.689], [9.004, 8.038, 11.044], [4.71, 5.647, 6.423], [8.896, 3.709, 10.293], [0.608, 2.029, 8.069], [0.932, 1.259, 5.559], [1.128, 0.694, 10.287], [3.703, 7.352, 8.101], [4.11, 4.893, 11.278], [5.804, 9.42, 7.364], [5.384, 2.679, 10.81], [5.292, 5.359, 16.442], [8.168, 1.87, 6.914], [0.009, 1.482, 9.44], [9.794, 10.191, 6.79], [8.42, 3.728, 14.687], [7.949, 2.99, 11.376], [2.859, 6.704, 12.888], [0.265, 6.257, 5.67], [1.03, 7.616, 7.743], [5.348, 8.243, 6.295], [2.071, 10.156, 7.212], [5.714, 8.797, 8.867], [7.937, 3.423, 7.287], [10.204, 2.764, 10.359], [8.584, 0.428, 7.538], [2.692, 1.221, 10.539], [4.19, 3.68, 10.206], [0.169, 5.77, 11.564], [6.418, 3.913, 7.11], [10.377, 4.962, 6.577], [2.784, 7.264, 5.685], [4.248, 7.414, 10.614], [7.043, 8.628, 13.356], [9.335, 5.152, 10.796], [3.707, 5.042, 16.056], [0.256, 6.779, 8.908], [6.574, 2.384, 11.922], [1.086, 6.276, 10.237], [2.973, 2.084, 6.989], [9.618, 7.828, 9.536], [0.846, 8.879, 5.343], [10.056, 7.257, 12.057], [8.918, 4.305, 6.332], [7.216, 4.526, 14.067], [3.478, 0.258, 24.593], [10.098, 7.256, 23.129], [5.964, 2.007, 22.829], [8.386, 5.554, 20.551], [5.962, 5.506, 22.836], [4.3, 7.219, 20.873], [6.958, 8.76, 18.897], [4.604, 3.728, 21.012], [4.35, 5.326, 18.999], [9.815, 7.238, 20.927], [0.712, 9.004, 22.837], [9.593, 5.455, 18.873], [0.71, 5.507, 22.843], [0.295, 7.272, 18.818], [9.741, 0.258, 21.025], [2.185, 2.007, 24.221], [5.98, 0.101, 18.981], [8.726, 3.755, 24.598], [8.687, 2.012, 22.634], [6.481, 0.113, 17.065], [4.218, 2.166, 18.756], [3.44, 2.013, 22.637], [7.342, 0.186, 20.487], [10.097, 3.756, 23.126], [3.311, 1.905, 20.581], [0.314, 7.328, 16.839], [3.154, 5.329, 20.539], [8.524, 1.934, 20.48], [5.962, 9.005, 22.834], [1.554, 3.515, 17.555], [6.893, 2.062, 18.988], [3.438, 9.004, 22.641], [3.476, 3.756, 24.596], [8.684, 5.505, 22.641], [2.184, 5.505, 24.226], [3.215, 9.187, 20.468], [5.633, 6.814, 17.08], [8.492, 8.98, 20.488], [2.184, 9.005, 24.224], [0.419, 3.933, 19.225], [8.726, 0.259, 24.588], [8.725, 7.256, 24.599], [7.433, 9.004, 24.222], [9.5, 8.845, 18.763], [10.101, 0.256, 23.121], [6.285, 3.755, 24.647], [3.435, 5.505, 22.639], [7.435, 2.007, 24.218], [3.475, 7.255, 24.594], [4.85, 0.257, 23.123], [6.287, 0.258, 24.647], [1.035, 3.754, 24.653], [3.453, 3.238, 17.145], [7.433, 5.505, 24.224], [7.377, 3.736, 20.794], [5.891, 3.786, 19.381], [1.038, 0.257, 24.647], [1.035, 7.258, 24.657], [6.285, 7.257, 24.65], [9.643, 2.346, 18.823], [4.673, 0.317, 20.943], [1.55, 5.747, 19.497], [4.847, 3.756, 23.122], [8.687, 9.002, 22.639], [2.08, 3.497, 20.423], [4.475, 9.105, 18.902], [0.713, 2.008, 22.834], [4.848, 7.254, 23.123], [2.144, 0.4, 20.321], [5.715, 7.185, 19.272], [6.909, 5.515, 19.068], [9.89, 3.8, 21.022], [10.179, 2.19, 13.189], [6.135, 5.19, 15.064], [5.634, 3.923, 17.223], [3.476, 3.041, 13.432], [7.927, 2.152, 16.637], [0.796, 0.274, 18.084], [7.19, 7.254, 20.811], [1.82, 8.382, 19.41], [1.36, 5.971, 15.097], [4.174, 9.614, 15.966], [8.576, 0.089, 14.226], [3.33, 2.032, 15.68], [1.885, 8.854, 11.588], [8.045, 8.485, 16.564]]}, "structure_after_r2SCAN": {"cell_angstrom": [10.5, 10.5, 30.0], "elements": "Si Si O O Si O O Si O Si Si Si O O O O Si Si O O O O Si O O O O O Si O Si O O O O O Si O Si O Si O O O O O O O O O Si O Si Si Si Si O Si O O O O O Si Si O O O O O O Si O Hf O Hf O O O O O O O O O Hf O Hf Hf O O O O O O Hf Hf O Hf Hf O O O O O O Hf Hf O Hf Hf Hf O O Hf O Hf O O Hf O Hf O O Hf Hf O Hf O O O O O O Hf O O O O Hf O Hf O O Rb O O Ba Ba Rb O O Ba Rb O O Rb Ba", "tags": "01100001000110100010110101011010010101101011100000010111000111101101010122212111112121121221121211112112222111212221222222221211222111221122111111111111111111", "positions_angstrom": [[4.136, 7.156, 6.542], [7.671, 10.01, 12.854], [7.471, 7.215, 11.177], [8.192, 3.64, 8.86], [0.783, 10.255, 6.194], [3.46, 0.611, 9.226], [5.888, 6.121, 8.761], [3.924, 6.408, 11.818], [10.328, 5.417, 8.139], [1.398, 2.364, 6.688], [1.23, 7.497, 6.113], [6.772, 7.077, 12.643], [8.735, 9.437, 11.669], [1.045, 3.868, 6.264], [2.756, 2.842, 10.343], [9.166, 0.664, 9.059], [3.33, 0.616, 7.619], [4.938, 7.411, 9.158], [5.243, 6.68, 12.716], [4.761, 0.127, 7.08], [6.043, 3.236, 13.103], [7.462, 5.827, 13.458], [5.347, 4.935, 7.739], [3.081, 0.854, 12.008], [4.253, 4.158, 8.648], [6.71, 0.71, 12.141], [7.31, 9.97, 7.295], [0.662, 4.653, 12.616], [8.947, 7.912, 11.076], [4.71, 5.647, 6.423], [8.866, 3.656, 10.318], [0.608, 2.029, 8.069], [0.932, 1.259, 5.559], [1.125, 0.64, 10.259], [3.703, 7.352, 8.101], [4.136, 4.884, 11.197], [5.804, 9.42, 7.364], [5.359, 2.62, 10.654], [4.413, 4.96, 16.134], [8.168, 1.87, 6.914], [0.015, 1.466, 9.444], [9.794, 10.191, 6.79], [8.01, 3.69, 14.791], [7.868, 2.963, 11.372], [2.648, 6.604, 12.677], [0.265, 6.257, 5.67], [1.03, 7.616, 7.743], [5.348, 8.243, 6.295], [2.071, 10.156, 7.212], [5.714, 8.797, 8.867], [7.937, 3.423, 7.287], [10.168, 2.705, 10.399], [8.584, 0.428, 7.538], [2.682, 1.195, 10.535], [4.159, 3.641, 10.171], [0.18, 5.698, 11.538], [6.418, 3.913, 7.11], [10.377, 4.962, 6.577], [2.784, 7.264, 5.685], [4.214, 7.444, 10.579], [6.892, 8.584, 13.297], [9.321, 5.108, 10.775], [2.864, 4.713, 15.642], [0.256, 6.779, 8.908], [6.471, 2.299, 11.818], [1.077, 6.256, 10.228], [2.973, 2.084, 6.989], [9.582, 7.77, 9.563], [0.846, 8.879, 5.343], [10.0, 7.14, 12.089], [8.918, 4.305, 6.332], [6.802, 4.408, 14.076], [2.311, -0.226, 24.193], [8.931, 6.772, 22.73], [4.797, 1.523, 22.429], [7.224, 5.076, 20.172], [4.795, 5.022, 22.437], [3.143, 6.704, 20.422], [5.846, 8.346, 18.542], [3.461, 3.232, 20.611], [3.099, 4.654, 18.485], [8.655, 6.772, 20.53], [-0.454, 8.52, 22.437], [8.423, 4.994, 18.48], [-0.456, 5.023, 22.443], [-0.867, 6.853, 18.562], [8.594, -0.205, 20.626], [1.018, 1.523, 23.821], [4.845, -0.324, 18.547], [7.56, 3.271, 24.198], [7.52, 1.528, 22.234], [5.373, -0.352, 16.641], [3.118, 1.689, 18.325], [2.273, 1.53, 22.237], [6.174, -0.237, 20.126], [8.931, 3.272, 22.726], [2.18, 1.418, 20.172], [-0.961, 6.942, 16.572], [2.024, 4.821, 20.119], [7.42, 1.462, 20.076], [4.796, 8.521, 22.434], [0.447, 3.308, 17.107], [5.824, 1.589, 18.556], [2.272, 8.52, 22.241], [2.309, 3.272, 24.196], [7.518, 5.021, 22.241], [1.017, 5.021, 23.826], [2.092, 8.72, 20.054], [4.62, 6.417, 16.798], [7.325, 8.57, 20.134], [1.017, 8.521, 23.825], [-0.733, 3.486, 18.836], [7.56, -0.225, 24.188], [7.558, 6.772, 24.2], [6.266, 8.521, 23.822], [8.39, 8.462, 18.452], [8.934, -0.227, 22.721], [5.118, 3.271, 24.247], [2.268, 5.021, 22.24], [6.268, 1.523, 23.818], [2.308, 6.771, 24.194], [3.684, -0.227, 22.723], [5.121, -0.226, 24.247], [-0.132, 3.271, 24.253], [2.388, 2.976, 16.818], [6.266, 5.021, 23.824], [6.235, 3.243, 20.412], [4.775, 3.272, 19.001], [-0.129, -0.227, 24.248], [-0.132, 6.774, 24.257], [5.118, 6.773, 24.25], [8.572, 1.866, 18.398], [3.524, -0.162, 20.534], [0.358, 5.306, 19.237], [3.68, 3.272, 22.722], [7.52, 8.518, 22.239], [0.938, 2.986, 19.946], [3.362, 8.653, 18.494], [-0.454, 1.524, 22.434], [3.681, 6.77, 22.724], [1.021, -0.08, 19.833], [4.625, 6.787, 18.925], [5.705, 5.047, 18.755], [8.74, 3.326, 20.606], [10.166, 1.922, 13.456], [5.492, 4.903, 14.897], [4.679, 3.469, 16.821], [2.987, 3.338, 13.289], [6.878, 1.706, 16.231], [-0.276, -0.238, 17.535], [6.046, 6.806, 20.447], [0.738, 7.908, 18.948], [-0.201, 5.14, 15.22], [3.162, 8.732, 15.63], [8.301, 0.106, 14.173], [2.177, 1.937, 15.242], [1.685, 8.958, 11.99], [7.058, 8.004, 16.292]]}, "run_times": ["melt and quench of 2 cells with the learned potential PET-MAD, 64 runs (158 atoms): 2,030 to 7,822 s each on 4 vCPUs (AMD EPYC, Intel Xeon).", "r²SCAN relaxation, 126 runs (158 atoms): 132 to 1,208 s each on 16 vCPUs (AMD EPYC, Intel Xeon).", "HSE06 single point, 4 runs (158 atoms): 403 to 913 s each on 16 vCPUs (AMD EPYC, Intel Xeon)."]}